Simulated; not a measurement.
{"formula": "Gd(NO3)(OH)2", "space_group": "P2_1", "property": "the gap and the moments in HISS, a hybrid with two range separations", "method": {"name": "a middle-range hybrid, starting from the crystal as relaxed in r²SCAN+rVV10", "program": "dft", "run_in": "HISS", "in_general": "HISS has exact exchange only at middle range (Lucero et al., 2012). Spin–orbit coupling and zero-point motion are left out. Allowing for those, in our tests it usually beat HSE06 in main-group semiconductors above 1.5 eV (tetrahedral ones mostly within 0.3), copper and silver halides, and wide-gap ionic crystals, though there it stays too narrow. Narrower gaps were too wide, and transition-metal oxides' by up to 3 eV. The DFT code gives the levels and the moments, and our own scripts find the band edges among them.", "caveats": ["The authors of HISS fitted its three parameters partly to the band gaps of a small set of solids, and this crystal may have been among them."]}, "notes": ["The DFT code calculated the crystal as relaxed in r²SCAN+rVV10, with no atom moved and in its magnetic order, in HISS, which has exact exchange only at middle range, on PBE: at most 36%, where two electrons are 0.8 Å apart, and none where they meet or are far apart."], "values": {"band_gap_by_HISS_in_eV": 6.41, "excess_of_the_least_direct_gap_over_the_band_gap_by_HISS_in_eV": 0.03}, "structure": {"cell": {"a": 6.245, "b": 3.71, "c": 7.663, "beta": 97}, "sites": [["Gd", "2a", 0.2362, 0, 0.4059], ["N", "2a", 0.28, 0.3772, 0.0686], ["H", "2a", 0.0999, 0.9968, 0.7613], ["H", "2a", 0.3337, 0.4795, 0.6909], ["O", "2a", 0.0229, 0.0049, 0.6437], ["O", "2a", 0.1546, 0.115, 0.0773], ["O", "2a", 0.3138, 0.5116, 0.9296], ["O", "2a", 0.3742, 0.4974, 0.2146], ["O", "2a", 0.3766, 0.4942, 0.574]], "relaxed_in": "r²SCAN+rVV10", "starting_structure": "a measured one from the Crystallography Open Database"}, "notes_on_the_results": {"notes": ["Band gap (HISS): 6.41 eV, indirect. The least direct gap is 6.44 eV. That is in the zone of the magnetic cell, which is twice as large as the crystal's primitive cell and folds its bands. The nitrate ion also absorbs light near 4.1 eV, by an excitation within the ion, which a band gap leaves out (in water at 303 nm: Holliman et al., 2017, Sci. Rep. 7, 11105). r²SCAN+rVV10's own gap is 4.11 eV, and direct.", "Moments in HISS: Gd 6.89 (6.89 before) μB, with a net moment of 0.00 μB per formula unit."]}, "run_times": {"this_calculation": ["HISS single point with band energies (36 atoms, 16 k-points, bands at 9 k-points, spin-polarised): 8.0 min on 16 vCPUs (AMD EPYC)."]}}